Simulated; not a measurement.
{"formula": "Ca2IrIn3", "space_group": "P6_3/mmc", "property": "relaxed structure and formation energy", "method": {"name": "r²SCAN", "program": "dft", "known_error": "On alloys and other crystals with few anions or none in our tests, it missed measured formation enthalpies by 0.05 eV per atom and volumes by 1.5% on average. Its competing phases and elements may have used any of our builds. Put on one zero, their energies agreed within 0.13 meV per atom in nine of ten, but about one magnetic run in fifty ended in another state."}, "notes": ["A learned potential took the relaxation's first steps, and DFT finished it. No distortion of lower symmetry was looked for, except any that an order of spins or orbitals brings, so the crystal may be unstable against one.", "The values with spin–orbit coupling rest on a further run, with no atom moved. All the others leave it out.", "The hull is built from a list of measured and predicted phases of these elements, in the same method. Most of those were relaxed by a learned potential and then loosely by DFT, which in a few left the potential's cell as it was.", "In our tests the cohesive energies of 22 transition metals missed by 0.4 eV per atom on average, and a compound carries its elements' errors in proportion.", "The states at the Fermi level are averaged over about 0.1 eV.", "The formation energy is relative to fcc Ca, fcc Ir and tetragonal In.", "Our list of phases has no other structure of this formula, so none was compared."], "values": {"formation_energy_eV_per_atom": -0.54, "energy_above_hull_meV_per_atom": 41, "cohesive_energy_eV_per_atom": 3.62, "band_gap_eV": 0.0, "states_at_fermi_level_per_eV_per_atom": 0.45, "unenhanced_sommerfeld_coefficient_mJ_per_K2_per_mol_of_atoms": 1.07, "density_g_per_cm3": 7.4, "volume_Å3_per_atom": 23.06, "magnetic_order": "none", "formation_energy_with_spin_orbit_eV_per_atom": -0.545, "band_gap_with_spin_orbit_eV": 0.0, "states_at_fermi_level_with_spin_orbit_per_eV_per_atom": 0.43, "dimensions_of_bonding": 3, "is_polar": false, "nearest_neighbours_Å": {"Ir–In": 2.84, "Ca–In": 3.27}, "neighbours": {"Ca": "9 In (3 at 3.27 and 6 at 3.46 Å), 3 Ir at 3.45 Å and 4 Ca (3 at 3.55 and 1 at 3.61 Å)", "Ir": "6 In at 2.84 Å and 6 Ca at 3.45 Å [icosahedron]", "In": "2 Ir at 2.84 Å, 4 In (2 at 2.90 and 2 at 3.01 Å) and 6 Ca (2 at 3.27 and 4 at 3.46 Å) [icosahedron]"}, "lowest_mixture_of_other_formulas": [{"formula": "CaIn2", "space_group": "P6_3/mmc", "share_of_atoms": 0.75, "formation_energy_eV_per_atom": -0.594, "structure_is_from": "the Materials Project"}, {"formula": "CaIr2", "space_group": "P6_3/mmc", "share_of_atoms": 0.25, "formation_energy_eV_per_atom": -0.545, "structure_is_by_analogy": true}], "energy_above_that_mixture_meV_per_atom": 41}, "structure": {"cell": {"a": 5.911, "c": 9.146}, "sites": [["Ca", "4f", "1/3", "2/3", 0.0527], ["Ir", "2a", 0, 0, 0], ["In", "6h", 0.8362, 0.6724, 0.25]], "relaxed_in": "r²SCAN", "before_relaxation": {"source": "a calculated one from the Alexandria database", "space_group": "P6_3/mmc", "cell": {"a": 5.96, "c": 9.203}, "sites": [["Ca", "4f", "1/3", "2/3", 0.0529], ["Ir", "2a", 0, 0, 0], ["In", "6h", 0.8357, 0.6714, 0.25]]}}, "notes_on_the_results": {"notes": ["No lower state came from starting with parallel or opposed spins."]}, "run_times": {"relaxation_and_ground_state": ["The learned potential PET-MAD, first guess at the structure, which DFT may not use (12 atoms): 16 s on 4 vCPUs (AMD EPYC).", "r²SCAN single point, 6 runs (12 atoms): from 10 s (48 k-points, spin-polarised) to 30 s (486 k-points) on 4 vCPUs (AMD EPYC), summing to 2.1 min.", "r²SCAN single point, 3 runs (24 atoms, 72 k-points, spin-polarised, light settings): 16 to 18 s each on 16 vCPUs (AMD EPYC), summing to 52 s.", "r²SCAN relaxation (12 atoms, 196 k-points, 5 steps): 6 s on 16 vCPUs (AMD EPYC).", "r²SCAN single point with band energies (12 atoms, 245 k-points, bands at 88 k-points): 11 s on 16 vCPUs (AMD EPYC).", "r²SCAN single point with density of states (12 atoms, 100 k-points, 800-point k-mesh for the density of states): 29 s on 4 vCPUs (AMD EPYC).", "r²SCAN+SOC single point with density of states (12 atoms, 100 k-points, 800-point k-mesh for the density of states): 29 s on 16 vCPUs (AMD EPYC).", "Together these used 37 vCPU-minutes."]}}